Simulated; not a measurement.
{"formula": "NbTe3", "space_group": "Cmcm", "property": "orbital make-up of the electronic states", "method": {"name": "r²SCAN+rVV10, with Löwdin's projections of the states", "program": "our DFT code", "known_error": "In our tests on 61 crystals, our DFT code and VASP agreed within 0.05 eV on a centre and 1 point on a share nine times in ten, but another choice of orbitals often changes a share by 10 to 60% of itself, and typically moves a centre by 0.1 eV, or by 0.3 for an early metal's d and 0.7 for a metal's p."}, "notes": ["Our DFT code projects the states on free atoms' orbitals, made orthogonal by Löwdin's method, and our own script averages over energy, so counts and shares are approximate.", "A shell's centre is the mean energy of the middle 80% of its filled states, over all its element's atoms, and its marks are the means around their 10% and 90% points. Its count includes its share of the bonds, so a formally empty shell has one too.", "Energies are from the Fermi level, and states are counted down to −17 eV. A shell may have gaps between its marks, so its centre is a mean and needn't be a level. Weight in a distant band can pull a mark far out, and the centre too.", "Densities of states are of both spins, and are converged to about 5%, except beside narrow peaks and in dips. Those at the Fermi level are averaged over about 0.1 eV, so beside a steep edge they take in its tail.", "The rest of the states lies in shells that aren't named, such as most elements' outer s, or in no orbital, as between the atoms. Most metals' empty p shells aren't projected on, so their neighbours' counts and shares take in part of that weight.", "These states are calculated without spin–orbit coupling, which would split Te 5p."], "structure": {"cell": {"a": 3.638, "b": 13.539, "c": 8.71}, "sites": [["Nb", "4c", 0, 0.238, 0.25], ["Te", "4c", 0, 0.5807, 0.25], ["Te", "8f", 0, 0.1488, 0.5649]], "relaxed_in": "r²SCAN+rVV10", "starting_structure": "a calculated one from the Alexandria database"}, "values": {"filled_shells": {"Nb 4d": {"electrons_per_atom": 4.3, "centre_eV": -2.57, "lower_mark_eV": null, "upper_mark_eV": -0.7}, "Te 5s": {"electrons_per_atom": 1.8, "centre_eV": -11.27, "lower_mark_eV": -12.6, "upper_mark_eV": -7.0}, "Te 5p": {"electrons_per_atom": 4.1, "centre_eV": -2.97, "lower_mark_eV": -5.4, "upper_mark_eV": -0.9}}, "states_at_the_fermi_level_per_eV_per_atom": 0.41, "mean_states_per_eV_per_atom_in_ranges_from_the_fermi_level": {"−1.5 to 0 eV": 0.71, "−0.3 to 0 eV": 0.42, "0 to 0.3 eV": 0.38, "0 to 1.5 eV": 0.44}, "shares_at_the_fermi_level_percent": {"Te 5p": 63, "Nb 4d": 31, "Te 5s": 3, "the rest": 3}, "states_at_the_fermi_level_per_eV_per_atom_of_its_element": {"Nb 4d": 0.51, "Te 5s": 0.017, "Te 5p": 0.35}}, "ground_state": {"method": "r²SCAN+rVV10", "program": "our DFT code", "energy_above_hull_meV_per_atom": 17, "magnetic_order": "none"}, "notes_on_the_results": {"notes": ["Part of Nb 4d lies far down, among the s bands, which pull its lower mark down to −7.5 eV, so that isn't given as a value.", "Within 1.5 eV of the Fermi level the density of states, per eV and atom and averaged over about 0.1 eV, is highest (1.10) at −1.20 eV. Within 1.5 eV of the Fermi level it is lowest (0.34) at +0.30 eV."]}, "run_times": {"this_property": ["Our DFT code, r²SCAN+rVV10 single point with density of states (8 atoms, 400 k-points, 2,888-point k-mesh for the density of states): 41 s on 16 vCPUs (AMD EPYC)."]}}